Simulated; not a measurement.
{"formula": "ScTaP", "space_group": "Pnma", "property": "orbital make-up of the electronic states", "method": {"name": "r²SCAN, with Löwdin's projections of the states", "program": "our DFT code", "known_error": "In our tests on 61 crystals, our DFT code and VASP agreed within 0.05 eV on a centre and 1 point on a share nine times in ten, but another choice of orbitals often changes a share by 10 to 60% of itself, and typically moves a centre by 0.1 eV, or by 0.3 for an early metal's d and 0.7 for a metal's p."}, "notes": ["Our DFT code projects the states on free atoms' orbitals, made orthogonal by Löwdin's method, and our own script averages over energy, so counts and shares are approximate.", "A shell's centre is the mean energy of the middle 80% of its filled states, over all its element's atoms, and its marks are the means around their 10% and 90% points. Its count includes its share of the bonds, so a formally empty shell has one too.", "Energies are from the Fermi level, and states are counted down to −17 eV. A shell may have gaps between its marks, so its centre is a mean and needn't be a level. Weight in a distant band can pull a mark far out, and the centre too.", "Densities of states are of both spins, and are converged to about 5%, except beside narrow peaks and in dips. Those at the Fermi level are averaged over about 0.1 eV, so beside a steep edge they take in its tail.", "The rest of the states lies in shells that aren't named, such as most elements' outer s, or in no orbital, as between the atoms. Most metals' empty p shells aren't projected on, so their neighbours' counts and shares take in part of that weight.", "The d shell of Sc is wide enough to take in part of the neighbours' states, so its weight in the filled states and at the Fermi level can be too high.", "These states are calculated without spin–orbit coupling, which would split Ta 5d."], "values": {"filled_shells": {"Sc 3d": {"electrons_per_atom": 2.0, "centre_eV": -1.84, "lower_mark_eV": -6.3, "upper_mark_eV": -0.3}, "Ta 5d": {"electrons_per_atom": 4.2, "centre_eV": -2.18, "lower_mark_eV": -6.2, "upper_mark_eV": -0.5}, "P 3p": {"electrons_per_atom": 3.8, "centre_eV": -4.27, "lower_mark_eV": -5.8, "upper_mark_eV": -2.3}}, "states_at_the_fermi_level_per_eV_per_atom": 0.39, "mean_states_per_eV_per_atom_in_ranges_from_the_fermi_level": {"−1.5 to 0 eV": 0.83, "−0.3 to 0 eV": 0.46, "0 to 0.3 eV": 0.34, "0 to 1.5 eV": 0.38}, "shares_at_the_fermi_level_percent": {"Sc 3d": 44, "Ta 5d": 42, "P 3p": 4, "the rest": 10}, "states_at_the_fermi_level_per_eV_per_atom_of_its_element": {"Sc 3d": 0.51, "Ta 5d": 0.49, "P 3p": 0.048}}, "structure": {"cell": {"a": 6.903, "b": 3.567, "c": 8.253}, "sites": [["Sc", "4c", 0.0354, 0.25, 0.1639], ["Ta", "4c", 0.135, 0.25, 0.5565], ["P", "4c", 0.2614, 0.25, 0.8557]], "relaxed_in": "r²SCAN", "starting_structure": "a calculated one from the Alexandria database"}, "ground_state": {"method": "r²SCAN", "program": "our DFT code", "energy_above_hull_meV_per_atom": 47, "magnetic_order": "none"}, "notes_on_the_results": {"notes": ["Within 1.5 eV of the Fermi level the density of states, per eV and atom and averaged over about 0.1 eV, is highest (1.18) at −1.00 eV. It stays above half of that from −1.93 to −0.43 eV, which reaches beyond those 1.5 eV. Within 1.5 eV of the Fermi level it is lowest (0.25) at +0.65 eV."]}, "run_times": {"this_property": ["Our DFT code, r²SCAN single point with density of states (12 atoms, 250 k-points, 1,440-point k-mesh for the density of states): 28 s on 16 vCPUs (AMD EPYC)."]}}